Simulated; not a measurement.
{"formula": "Cu2In2TeS3", "space_group": "C2", "property": "effective masses", "method": {"name": "r²SCAN without spin–orbit coupling or phonons, as the bare bands' conductivity masses, averaged over each edge's carriers at 300 K", "program": "The DFT code and BoltzTraP2 26.3.1"}, "notes": ["A carrier's mass is the harmonic mean over directions.", "The distance to the next band is the least at one k-point, among the states within 0.1 eV of the edge.", "A density-of-states mass gives the effective density of states at 300 K, and can lie under the conductivity mass where a band isn't parabolic.", "Spin–orbit coupling on its heavy atoms can change the masses markedly.", "The remaining notes are on the crystal's structure and ground state.", "The ground state's two gaps alone don't show whether spin–orbit coupling has inverted the bands.", "r²SCAN puts Cu's and Ag's filled d levels too high, so such a compound's gap is typically 0.6 to 1.1 eV too narrow, and can close."], "caution": "Some of these results are doubtful; see the notes after them.", "structure": {"cell": {"a": 12.771, "b": 5.715, "c": 5.68, "beta": 116.22}, "sites": [["Cu", "4c", 0.1384, 0, 0.4157], ["In", "4c", 0.1297, 0.46, 0.8648], ["Te", "2a", 0, 0.7702, 0], ["S", "2b", 0, 0.1978, 0.5], ["S", "4c", 0.2499, 0.7286, 0.7256]], "relaxed_in": "r²SCAN", "starting_structure": "a calculated one from the Open Quantum Materials Database"}, "values": {"electron_mass_mₑ": 0.091, "electron_masses_by_direction_mₑ": {"along b": 0.088, "at 30° from a": 0.091, "at 30° from the normal to the ab plane": 0.094}, "electron_density_of_states_mass_mₑ": 0.08, "effective_density_of_conduction_states_at_300_K_per_cm3": 5.7e+17, "conduction_bottom_at": "Γ", "distance_to_the_next_conduction_band_eV": 1.68, "hole_mass_mₑ": 0.88, "hole_masses_by_direction_mₑ": {"at 18° from a": 0.65, "along b": 0.93, "at 18° from the normal to the ab plane": 1.3}, "hole_density_of_states_mass_mₑ": 1.3, "effective_density_of_valence_states_at_300_K_per_cm3": 3.9e+19, "valence_top_at": "Γ", "distance_to_the_next_valence_band_eV": 0.0}, "ground_state": {"method": "r²SCAN", "program": "dft", "energy_above_hull_meV_per_atom": 29, "magnetic_order": "none"}, "notes_on_the_results": {"notes": ["The gap of these bands, 0.33 eV, is well under HSE06's with spin–orbit coupling, 0.99, so a light band's mass is probably too light."], "on_the_method": {"known_error": "These bands' gap is far from HSE06's, which our tests don't cover, and a light band's mass can then be off by a factor of two or more."}}, "run_times": {"this_property": ["r²SCAN single point with band energies (8 atoms, 128 k-points, bands at 86 k-points): 26 s on 4 vCPUs (AMD EPYC).", "r²SCAN single point with band energies, 4 runs (8 atoms, 128 k-points): from 15 s (bands at 265 k-points) to 37 s (bands at 320 k-points) on 16 vCPUs, summing to 2.0 min.", "BoltzTraP2, band interpolation and Boltzmann transport (8 atoms, 4 bands, 605 irreducible k-points): 8 s on 4 vCPUs (AMD EPYC).", "Together these used 34 vCPU-minutes."]}}